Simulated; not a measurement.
{"formula": "Sr8PtSi2O14", "space_group": "C2", "property": "elastic stiffness", "method": {"name": "r²SCAN, from the stresses under strains of about 1% with the atoms relaxed, at 0 K", "program": "dft", "known_error": "In our tests of r²SCAN on semiconductors and insulators without moments, the bulk modulus was typically 6% from the measured one (167 crystals), and the shear modulus 4%, mostly too high (57)."}, "notes": ["The constants are the independent ones, in Voigt's notation, with x along a and y in the plane of a and b.", "The first three moduli are a polycrystal's, as Hill's means of Reuss's and Voigt's bounds, and they give the sound speeds and the Debye temperature. The hydrostatic bulk modulus is a single crystal's, in the limit of zero pressure. The minimum conductivity is Cahill's estimate of what vibrations alone would carry in the same solid fully disordered, at high temperature, and isn't the crystal's.", "An elastically stable crystal can still have unstable vibrations.", "The values leave out spin–orbit coupling.", "The remaining notes are on the crystal's structure and ground state.", "In our tests on compounds of Rh, Ir, Pd, Pt or Au with oxygen or a halogen, the gap in r²SCAN was typically 30 to 50% narrower than HSE06's, which may itself be too wide."], "values": {"bulk_modulus_GPa": 91.7, "shear_modulus_GPa": 40.9, "young_modulus_GPa": 107, "poisson_ratio": 0.31, "elastically_stable": true, "elastic_constants_GPa": {"C11": 175, "C12": 65.3, "C13": 64.6, "C22": 144, "C23": 56.6, "C33": 140, "C44": 26.6, "C55": 43.7, "C66": 55.6, "C15": 16.3, "C25": 6.8, "C35": -13.9, "C46": 4.3}, "density_g_per_cm3": 5.35, "hydrostatic_bulk_modulus_GPa": 91.0, "bulk_modulus_bounds_GPa": [91.0, 92.4], "shear_modulus_bounds_GPa": [38.5, 43.3], "universal_anisotropy_index": 0.65, "bulk_over_shear_modulus": 2.24, "young_moduli_along_x_y_z_GPa": [124, 110, 97.2], "linear_compressibilities_along_x_y_z_per_TPa": [2.65, 4.08, 4.26], "longitudinal_sound_speed_km_per_s": 5.23, "transverse_sound_speed_km_per_s": 2.76, "mean_sound_speed_km_per_s": 3.09, "debye_temperature_K": 376, "minimum_lattice_thermal_conductivity_W_per_m_K": 1.0}, "structure": {"cell": {"a": 18.93, "b": 5.729, "c": 7.183, "beta": 110.54}, "sites": [["Sr", "4c", 0.0225, 0, 0.8007], ["Sr", "4c", 0.0924, 0.4808, 0.4596], ["Sr", "4c", 0.167, 0.5014, 0.9956], ["Sr", "4c", 0.1852, 0.9958, 0.292], ["Pt", "2a", 0, 0.5003, 0], ["Si", "4c", 0.1712, 0.9787, 0.7063], ["O", "4c", 0.0383, 0.5033, 0.7598], ["O", "4c", 0.0802, 0.261, 0.1414], ["O", "4c", 0.0799, 0.7381, 0.1406], ["O", "4c", 0.0874, 0.0205, 0.541], ["O", "4c", 0.1737, 0.0283, 0.9315], ["O", "4c", 0.1974, 0.7086, 0.6965], ["O", "4c", 0.2302, 0.1551, 0.6565]], "relaxed_in": "r²SCAN", "starting_structure": "a calculated one from the Materials Project"}, "ground_state": {"method": "r²SCAN", "program": "dft", "energy_above_hull_meV_per_atom": 3, "magnetic_order": "none"}, "run_times": {"this_property": ["r²SCAN relaxation in a fixed cell for the elastic constants, 9 runs (25 atoms, 48 k-points): from 26 s (4 steps) to 62 s (5 steps) on 16 vCPUs, summing to 6.1 min."]}}